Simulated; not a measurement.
{"formula": "GaN", "crystal": "GaN", "space_group": "P6_3mc", "property": "how much a point defect lowers the lattice thermal conductivity", "of": {"defect": "Nb on Ga's site", "site": "2b (0.3333, 0.6667, 0)", "charge": 1, "unpaired_electrons": 1, "guest's_distance_from_that_site_in_r²SCAN_Å": 0.11, "masses_amu": {"Nb": 92.9, "Ga": 69.7}, "1e20_per_cm3_as_percent_of_the_atoms": 0.11}, "series": ["Defects on Ga's site in GaN, at a charge of +1, as scatterers of heat", "Nb on Ga's site in GaN, at each charge, as a scatterer of heat", "Nb on Ga's site in different crystals, at a charge of +1, as a scatterer of heat"], "method": {"programs": "VASP 6.6.1 for the forces, phono3py 4.13 for three-phonon scattering and the Boltzmann equation, FourPhonon 1.3 for four-phonon scattering, and our own scripts for the sum over the three lowest branches, isotope scattering (by Tamura's formula), relaxations, force constants and T-matrix", "steps": ["The defect's spin and starting structure were taken from a separate search of ours in VASP, among several structures. By that search's energies in r²SCAN, set against HSE06's band edges, this is its stable charge for Fermi levels from 2.47 to 3.09 eV above the valence-band top, in a gap of 3.21 eV.", "It was relaxed in r²SCAN in supercells of 72 and 192 sites, and from r²SCAN's structure in HSE06 and in PBEsol in 72, each at that method's own lattice constants, in a uniform background charge, with its spin held. Since one k-point can distort a defect in the small supercell, r²SCAN relaxed it there with 3 symmetric ones, and the force that one alone then leaves was taken out of the other two methods' relaxations. Its distances and stretching constants are given for the large supercell in r²SCAN, and for the small one in the other two. ", "In each of those, force constants were calculated for the guest and its first neighbours, and for any far-moved or spin-bearing atoms and their neighbours, by moves of ±0.02 Å, with symmetry used for equivalent atoms. In r²SCAN's small supercell that was done for the nearest 18 atoms, out to about the second neighbours, and every method takes the outer ones' part from there. HSE06 and PBEsol take the change from the small supercell to the large one from r²SCAN. Further out, to about 9 Å, the change in the force constants comes from the defect's strain and the pure crystal's third-order constants.", "Each phonon's rate of scattering is the T-matrix's, which holds to all orders for one defect in an endless crystal (after Mingo and others, 2010). It's averaged over the defect's orientations, multiplied by the concentration, and added to the phonon's other rates. A rate that is given for a frequency is a weighted mean over the phonons within about 12% of it, each scaled to it as the fourth power (or within about 20% and as the square, for the pure crystal's). So near a sharp resonance it can be far from the rate at that very frequency. Mass and bonds interfere, so their separate parts don't add up to the whole. A resonance here is a frequency at which one scattering channel's phase shift rises through an odd multiple of π/2, where that channel scatters as strongly as it can. It may be sharp or very broad, and is counted only if the shift goes on by at least 0.1π before it falls back. The shifts are found with the crystal's spectrum smoothed over about 0.2% of its highest frequency, so a resonance that needs a sharper feature of that spectrum, such as a flat band's edge, isn't counted. In 200 tests on coarser grids of frequencies and wavevectors, 96% gave the same result within 3%. In the others the lowest resonance moved by up to 60%, or was found on only one grid.", "The pure crystal was relaxed in each method, at 0 K and with no thermal expansion. HSE06's was relaxed in r²SCAN with the hybrid's change in the forces and stress added, as found in a supercell of 72 atoms.", "Its harmonic force constants come from moving each atom by ±0.02 Å, in r²SCAN in a supercell of 192 atoms. HSE06's and PBEsol's are those, plus the method's own difference from r²SCAN in 72 atoms. Each supercell has one k-point, away from Γ, and a cutoff of 420 eV. The dipoles' long-range part has VASP's Born charges in PBEsol, and the electronic permittivity in r²SCAN from our DFT code. It's multiplied by 1.05 in HSE06 and 0.91 in PBEsol, as fitted to their distant force constants.", "Its third- and fourth-order constants were fitted to the forces in small, randomly shaken supercells, in r²SCAN and in PBEsol. HSE06 has no fit of its own. It takes r²SCAN's, with the third order multiplied by 0.99, the ratio of the two methods' cubic forces in one shaken supercell.", "The conductivity is the lattice's alone, with three-phonon, four-phonon and natural isotope scattering, and is a mean over directions unless one is named. Relaxation times were summed over a mesh of 10,935 wavevectors, except in the three lowest branches, which our own script summed over 6,000 distinct ones that crowd towards Γ. There the three- and four-phonon rates are interpolated, with the three-phonon ones near Γ calculated on meshes two and four times as fine. For longer waves than were calculated, both are taken to fall as the square of the frequency. What the full solution of the Boltzmann equation adds to the relaxation times' result was taken from a mesh of 2,025 wavevectors, and the tunnelling between branches was added."], "known_error": "This method missed our pass mark against measurements at 300 K. For 11 impurities that give few free carriers, r²SCAN's added thermal resistivity is typically off by a factor of 1.6, either way, where the mark was 1.5. The worst three are off by 2.5 to 3, and the conductivity itself typically by 22%. Of 21 pairs of their samples that differ clearly, 15 are in the right order. A twelfth impurity gave no result. It's much worse for dopants that give free carriers. For five in Si, 3C-SiC and GaN, the measured added resistivity is typically four times r²SCAN's, and can be far more, probably because the carriers' own scattering is left out. So these values aren't those of a crystal with that many free carriers. The change in the force constants is cut off beyond the nearest atoms, in every method alike. Against r²SCAN's own forces for a frozen sound wave, on ten dopants, that put the bonds' part of the scattering off by about 10% in the middle of the acoustic band, and by a typical factor of 1.5 (2.7 at worst) at the lowest frequencies tested, either way. Against published calculations of 12 defects, r²SCAN's added resistivity is within 40% for nine. For three shallow dopants it's about two to four times smaller than theirs, which we haven't explained."}, "results": {"r²SCAN": {"mean_conductivity_at_300_K_without_free_carriers_W_per_m_K": {"pure": 236, "1e17 per cm³": 235, "1e18 per cm³": 228, "1e19 per cm³": 190, "1e20 per cm³": 100, "1e21 per cm³": 29.9}, "defects_per_cm3_that_lower_it_by": {"a tenth": 3.7e+18, "half": 6.6e+19}, "with_1e20_defects_per_cm3": {"fall_at_300_K_percent": 57, "added_thermal_resistivity_at_300_K_m_K_per_kW": 5.7, "conductivity_at_300_K_with_part_of_the_scattering_W_per_m_K": {"the change of mass alone": 204, "the change of the bonds alone": 106}, "other_conductivities_W_per_m_K": {"across c, at 300 K": {"pure": 234, "with_defects": 99.7}, "along c, at 300 K": {"pure": 241, "with_defects": 102}, "at 200 K": {"pure": 388, "with_defects": 129}, "at 400 K": {"pure": 169, "with_defects": 83.4}, "at 600 K": {"pure": 106, "with_defects": 62.3}, "with boundaries that limit free paths to 20 nm, at 300 K": {"pure": 21.3, "with_defects": 17.1}, "with boundaries that limit free paths to 100 nm, at 300 K": {"pure": 61.5, "with_defects": 38.0}, "with boundaries that limit free paths to 1000 nm, at 300 K": {"pure": 147, "with_defects": 65.7}}, "below_which_half_of_the_heat_is_carried_by_relaxation_times_at_300_K": {"frequency_THz": {"pure": 3.5}, "free_path_nm": {"pure": 350}}, "mean_scattering_rates_of_phonons_at_300_K_per_ns": {"1 THz": {"by_their_mass_alone": 0.0052, "in_the_pure_crystal": 1.3}, "1.5 THz": {"by_their_mass_alone": 0.028, "in_the_pure_crystal": 2.2}, "2 THz": {"by_their_mass_alone": 0.1, "in_the_pure_crystal": 3.9}, "3 THz": {"by_their_mass_alone": 0.76, "in_the_pure_crystal": 12}, "4 THz": {"by_their_mass_alone": 5.9, "in_the_pure_crystal": 30}, "6 THz": {"by_their_mass_alone": 9.2, "in_the_pure_crystal": 27}}}, "lowest_resonance": {"frequency_THz": 2.4}, "the_guest's_neighbours": [{"to": "1 N", "distance_Å": 1.98, "stretching_constant_eV_per_Å2": 13.4}, {"to": "2 N", "distance_Å": 2.01, "stretching_constant_eV_per_Å2": 11.3}, {"to": "1 N", "distance_Å": 2.05, "stretching_constant_eV_per_Å2": 10.5}], "Ga's_neighbours_in_the_pure_crystal": [{"to": "4 N", "distance_Å": 1.95, "stretching_constant_eV_per_Å2": 8.2}], "principal_stiffnesses_against_moving_that_atom_alone_eV_per_Å2": {"Nb": [16.4, 17.8, 32.1], "Ga in the pure crystal": [18.7, 19.2, 19.2]}}, "HSE06": {"mean_conductivity_at_300_K_without_free_carriers_W_per_m_K": {"pure": 234, "1e17 per cm³": 234, "1e18 per cm³": 226, "1e19 per cm³": 190, "1e20 per cm³": 103, "1e21 per cm³": 31.9}, "defects_per_cm3_that_lower_it_by": {"a tenth": 3.8e+18, "half": 7.2e+19}, "with_1e20_defects_per_cm3": {"fall_at_300_K_percent": 56, "added_thermal_resistivity_at_300_K_m_K_per_kW": 5.4, "conductivity_at_300_K_with_part_of_the_scattering_W_per_m_K": {"the change of mass alone": 203, "the change of the bonds alone": 109}, "other_conductivities_W_per_m_K": {"across c, at 300 K": {"pure": 235, "with_defects": 104}, "along c, at 300 K": {"pure": 234, "with_defects": 102}, "at 200 K": {"pure": 390, "with_defects": 134}, "at 400 K": {"pure": 167, "with_defects": 84.8}, "at 600 K": {"pure": 104, "with_defects": 62.6}, "with boundaries that limit free paths to 20 nm, at 300 K": {"pure": 21.5, "with_defects": 17.4}, "with boundaries that limit free paths to 100 nm, at 300 K": {"pure": 60.9, "with_defects": 38.4}, "with boundaries that limit free paths to 1000 nm, at 300 K": {"pure": 144, "with_defects": 66.2}}, "below_which_half_of_the_heat_is_carried_by_relaxation_times_at_300_K": {"frequency_THz": {"pure": 3.4}, "free_path_nm": {"pure": 370}}, "mean_scattering_rates_of_phonons_at_300_K_per_ns": {"1 THz": {"by_their_mass_alone": 0.0049, "in_the_pure_crystal": 1.2}, "1.5 THz": {"by_their_mass_alone": 0.027}, "2 THz": {"by_their_mass_alone": 0.095, "in_the_pure_crystal": 3.9}, "3 THz": {"by_their_mass_alone": 0.71, "in_the_pure_crystal": 12}, "4 THz": {"by_their_mass_alone": 5.3, "in_the_pure_crystal": 30}, "6 THz": {"by_their_mass_alone": 9.7, "in_the_pure_crystal": 29}}}, "lowest_resonance": {"frequency_THz": 2.3}, "the_guest's_neighbours": [{"to": "1 N", "distance_Å": 1.97, "stretching_constant_eV_per_Å2": 13.6}, {"to": "2 N", "distance_Å": 2.0, "stretching_constant_eV_per_Å2": 11.4}, {"to": "1 N", "distance_Å": 2.05, "stretching_constant_eV_per_Å2": 10.4}], "Ga's_neighbours_in_the_pure_crystal": [{"to": "3 N", "distance_Å": 1.94, "stretching_constant_eV_per_Å2": 8.1}, {"to": "1 N", "distance_Å": 1.95, "stretching_constant_eV_per_Å2": 7.6}], "principal_stiffnesses_against_moving_that_atom_alone_eV_per_Å2": {"Nb": [16.2, 18.2, 33.1], "Ga in the pure crystal": [18.4, 19.4, 19.4]}}, "PBEsol": {"mean_conductivity_at_300_K_without_free_carriers_W_per_m_K": {"pure": 221, "1e17 per cm³": 220, "1e18 per cm³": 215, "1e19 per cm³": 184, "1e20 per cm³": 101, "1e21 per cm³": 32.2}, "defects_per_cm3_that_lower_it_by": {"a tenth": 4.8e+18, "half": 8e+19}, "with_1e20_defects_per_cm3": {"fall_at_300_K_percent": 54, "added_thermal_resistivity_at_300_K_m_K_per_kW": 5.4, "conductivity_at_300_K_with_part_of_the_scattering_W_per_m_K": {"the change of mass alone": 192, "the change of the bonds alone": 108}, "other_conductivities_W_per_m_K": {"across c, at 300 K": {"pure": 220, "with_defects": 102}, "along c, at 300 K": {"pure": 223, "with_defects": 100}, "at 200 K": {"pure": 367, "with_defects": 134}, "at 400 K": {"pure": 157, "with_defects": 82.5}, "at 600 K": {"pure": 97.0, "with_defects": 60.2}, "with boundaries that limit free paths to 20 nm, at 300 K": {"pure": 20.6, "with_defects": 16.5}, "with boundaries that limit free paths to 100 nm, at 300 K": {"pure": 58.6, "with_defects": 36.4}, "with boundaries that limit free paths to 1000 nm, at 300 K": {"pure": 138, "with_defects": 63.9}}, "below_which_half_of_the_heat_is_carried_by_relaxation_times_at_300_K": {"frequency_THz": {"pure": 3.4}, "free_path_nm": {"pure": 350}}, "mean_scattering_rates_of_phonons_at_300_K_per_ns": {"1 THz": {"by_their_mass_alone": 0.0056, "in_the_pure_crystal": 1.3}, "1.5 THz": {"by_their_mass_alone": 0.031, "in_the_pure_crystal": 2.4}, "2 THz": {"by_their_mass_alone": 0.11, "in_the_pure_crystal": 4.1}, "3 THz": {"by_their_mass_alone": 0.86, "in_the_pure_crystal": 13}, "4 THz": {"by_their_mass_alone": 7.2}, "6 THz": {"by_their_mass_alone": 8.4, "in_the_pure_crystal": 29}}}, "lowest_resonance": {"frequency_THz": 2.4}, "the_guest's_neighbours": [{"to": "1 N", "distance_Å": 1.97, "stretching_constant_eV_per_Å2": 13.6}, {"to": "2 N", "distance_Å": 2.0, "stretching_constant_eV_per_Å2": 11.4}, {"to": "1 N", "distance_Å": 2.04, "stretching_constant_eV_per_Å2": 10.5}], "Ga's_neighbours_in_the_pure_crystal": [{"to": "4 N", "distance_Å": 1.95, "stretching_constant_eV_per_Å2": 7.9}], "principal_stiffnesses_against_moving_that_atom_alone_eV_per_Å2": {"Nb": [15.9, 18.0, 31.4], "Ga in the pure crystal": [17.7, 18.4, 18.4]}}}, "structure": {"host": {"cell_in_Å": {"r²SCAN": {"a": 3.189, "c": 5.193}, "HSE06": {"a": 3.184, "c": 5.18}, "PBEsol": {"a": 3.181, "c": 5.182}}, "sites_in_r²SCAN": [["Ga", "2b", 0.3333, 0.6667, 0.0], ["N", "2b", 0.3333, 0.6667, 0.3768]], "starting_structure": "a calculated one from the Materials Project"}, "the_guest's_place_in_r²SCAN_as_fractions_of_the_cell": [0.318, 0.657, 0.98], "nearby_atoms_in_r²SCAN_in_Å_from_the_guest_with_x_along_a_and_y_in_the_plane_of_a_and_b": [["Nb", 0.0, 0.0, 0.0], ["N", -1.66, -0.94, -0.54], ["N", 1.71, -0.9, -0.57], ["N", 0.06, 1.93, -0.57], ["N", 0.02, 0.02, 2.05], ["N", 0.03, 0.02, -3.08], ["Ga", -1.6, -0.91, -2.54], ["Ga", 1.67, -0.91, -2.54], ["Ga", 0.04, 1.91, -2.54], ["Ga", -1.59, -2.8, 0.12], ["Ga", 1.65, -2.77, 0.11], ["Ga", -3.23, 0.04, 0.12], ["Ga", -1.58, 2.82, 0.11], ["Ga", 3.28, 0.04, 0.12], ["Ga", 1.67, 2.83, 0.12], ["Ga", -1.59, -0.91, 2.72], ["Ga", 1.64, -0.91, 2.71], ["Ga", 0.02, 1.88, 2.71]]}, "notes": {"on all the methods": ["These values are for this defect alone, spread at random, with no clusters or precipitates. The higher concentrations may be far more than the crystal can dissolve.", "A charged defect comes with free carriers or with other defects that balance its charge, and their own scattering is left out, as is any heat that carriers conduct. For a shallow dopant, the free carriers can scatter more than the dopant does.", "The charge's pull on the ions is included only within the supercell. In 16 tests in r²SCAN, carrying it on to 11 Å by Coulomb's law typically raised the added resistivity by about 10% (from −4 to +21%), so it's probably a little low here, unless other charges screen that pull. The rates at the lowest frequencies typically rose by half, and at most nearly threefold, while some others fell. In 56 more tests it moved the lowest resonance by over 10% in about a tenth, and at most by a factor of two.", "Scattering by the defect's spin, or by its hopping between equivalent distortions, is left out.", "Spin–orbit coupling is left out.", "In r²SCAN, the added resistivity at 1e20 per cm³ changes by 1.6% without the finest mesh of wavevectors, by relaxation times, and by 4.8% if the second neighbours' own force constants come from the strain alone.", "In the small supercell, one k-point leaves a force of up to 0.16 eV/Å in r²SCAN on the structure that was relaxed with several. So the defect feels its periodic images strongly there, and the other methods' differences from r²SCAN are less sure.", "The pure crystal's own force constants and scattering rates were calculated once beforehand, in 599 core-hours, which the runs below leave out.", "VASP prints its BRMIX warning once in a charged cell's first, rough run, since that starts from neutral atoms' density. That one is harmless."], "on PBEsol": ["Its highest filled level lies only 0.22 eV below the lowest empty one of that spin. The force constants are sensitive to that gap, and phonons may also scatter by exciting the electrons, which is left out."]}, "run_times": ["r²SCAN relaxation in VASP, 5 runs (72 to 192 atoms): 1,550 to 5,522 s each on 32 vCPUs (AMD EPYC, Intel Xeon).", "r²SCAN relaxation in VASP (72 atoms): 337 s on 16 vCPUs (AMD EPYC).", "r²SCAN force constants in VASP, 12 runs (72 atoms): 917 to 1,812 s each on 16 vCPUs (AMD EPYC, Intel Xeon).", "the change in the force constants, and the supercell's stability, 4 runs: 1 to 3 s each on 4 vCPUs (AMD EPYC, Intel Xeon).", "r²SCAN force constants in VASP, 4 runs (192 atoms): 8,747 to 12,962 s each on 32 vCPUs (AMD EPYC, Intel Xeon).", "the T-matrix, and the Boltzmann equation in phono3py, 3 runs: 188 to 226 s each on 16 vCPUs (AMD EPYC, Intel Xeon).", "the scattering's phase shifts, for any resonances, 3 runs: 68 to 96 s each on 16 vCPUs (AMD EPYC, Intel Xeon).", "HSE06 relaxation in VASP (72 atoms): 1,871 s on 32 vCPUs (Intel Xeon).", "HSE06 single point, with the orbitals' phases, in VASP (72 atoms): 636 s on 32 vCPUs (Intel Xeon).", "HSE06 force constants in VASP, 4 runs (72 atoms): 3,216 to 6,439 s each on 32 vCPUs (AMD EPYC, Intel Xeon).", "PBEsol relaxation in VASP (72 atoms): 582 s on 16 vCPUs (AMD EPYC).", "PBEsol force constants in VASP (72 atoms): 2,821 s on 16 vCPUs (AMD EPYC)."]}